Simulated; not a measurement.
{"formula": "LaCo2Cu", "space_group": "Pmmn", "property": "magnetic ground state among collinear orders", "method": {"name": "r²SCAN", "program": "dft", "known_error": "On metals of V to Ni other than oxides and halides in our tests, it told rightly whether a magnet has a net moment or is an antiferromagnet in 82 of 96, made strong magnets' net moments 14% too large on average, and gave moments to 13 of 22 that have no magnetic order. Its competing phases and elements may have used any of our builds. Put on one zero, their energies agreed within 0.13 meV per atom in nine of ten, but about one magnetic run in fifty ended in another state."}, "notes": ["The moments are spins alone, and a site's is that within a sphere whose radius is about 0.4 of its atom's shortest bond.", "r²SCAN puts the magnetic metals Cr, Fe and Co too low in energy beside many of their compounds, so one that has been made can seem unstable, most of all where that element is among its competing phases.", "Plain r²SCAN's moments in the antiferromagnetic metals that we tested were about right where the measured ones are large, but 1 to 2 μB too high where those are about 2 μB or less. Plain r²SCAN also gives moments, small or large, to many metals that have no magnetic order."], "caution": "Some of these results are doubtful; see the notes after them.", "structure": {"origin_choice": 2, "cell": {"a": 4.123, "b": 6.532, "c": 5.401}, "sites": [["La", "2a", 0.25, 0.25, 0.1108], ["Co", "4e", 0.25, 0.0689, 0.5726], ["Cu", "2b", 0.25, 0.75, 0.3421]], "relaxed_in": "r²SCAN", "starting_structure": "a calculated one from the Alexandria database"}, "values": {"magnetic_order": "antiferromagnetic", "kind_of_order_is_decided_in_this_method": true, "net_moment_μB_per_formula_unit": 0.0, "site_moments_μB": {"La": [0.09, -0.09], "Co": [1.66, -1.66], "Cu": [0.03, -0.03]}, "list_of_orders": [{"order": "the ground state's order (spins opposed in none of the Co–Co pairs at 2.35 Å, none at 2.38 Å, none at 4.13 Å and all at 5.16 Å)", "energy_meV_per_magnetic_atom": -16.6}, {"order": "parallel spins", "energy_meV_per_magnetic_atom": 0}, {"order": "spins opposed in none of the Co–Co pairs at 2.35 Å, half at 2.38 Å, all at 4.13 Å and half at 5.16 Å", "energy_meV_per_magnetic_atom": 114}, {"order": "spins opposed in none of the Co–Co pairs at 2.35 Å, half at 2.38 Å, 2/3 at 4.13 Å and half at 5.16 Å", "energy_meV_per_magnetic_atom": 119}, {"order": "spins opposed in all of the Co–Co pairs at 2.35 Å, none at 2.38 Å, 1/3 at 4.13 Å and none at 5.16 Å", "energy_meV_per_magnetic_atom": 165}]}, "ground_state": {"method": "r²SCAN", "program": "dft", "energy_above_hull_meV_per_atom": 121}, "notes_on_the_results": {"notes": ["By their coarse meshes of k-points, the list's energies can be several meV off.", "Spins are parallel out to 4.75 Å, and opposed in all of the Co–Co pairs at 5.14 Å and in all at 5.40 Å.", "This is the lowest state found from 18 collinear starts. The list's distances and energies, per Co, are from rougher runs with fewer k-points, on the structure relaxed from parallel spins. With the two compared states relaxed and with the full k-points, this state lies 18.3 meV per Co below parallel spins. The list leaves out further states, from +123 up."]}}